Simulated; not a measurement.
{"formula": "LaGaO3", "space_group": "Pnma", "property": "the electronic and static permittivities, Born charges and optical vibrations at Γ", "method": {"name": "a repeat of the dielectric response, starting from the crystal as relaxed in r²SCAN", "program": "VASP 6.6.1", "the_first_calculation_was_run_in": "r²SCAN", "as_run": ["The vibrations and the static permittivity weren't repeated. The electrons did not reach self-consistency in VASP."], "by_quantity": ["birefringence: r²SCAN, of the electrons alone, at long wavelengths; in size", "electronic permittivity: r²SCAN", "refractive index: r²SCAN, of the electrons alone, at long wavelengths"], "the_first_calculation_in_general": "Perturbation theory gives the electronic permittivity and, except in most magnets, the Born charges. Where it can't take the ground state's functional, another stands in. Harmonic vibrations give the ions' part. Against measurements, r²SCAN's electronic permittivity was typically 5% off (HSE06's 2%), at worst 31% high or 66% low, and the top frequency 3%. Across 120 crystals, r²SCAN's static permittivity was typically 4% off below 20, and 21% above. Our DFT code gives the electrons' response and force constants. A repeat uses VASP. Our own scripts take slopes where runs give only forces or Berry phases, impose symmetry and sum rules, find the modes, and apply Gonze and Lee's formulas.", "caveats": ["VASP's response to a field is on a fixed k-mesh, and unlike our DFT code's has no test of its own error."]}, "notes": ["VASP's response to a field is on a fixed k-mesh, and unlike our DFT code's has no test of its own error. We set its finite fields up to 2.5 times as strong as those from which VASP warns of tunnelling."], "structure": {"cell": {"a": 5.501, "b": 7.782, "c": 5.522}, "sites": [["La", "4c", 0.0203, 0.25, 0.4947], ["Ga", "4a", 0, 0, 0], ["O", "4c", -0.0086, 0.25, 0.9307], ["O", "8d", 0.2261, 0.5371, 0.7267]], "relaxed_in": "r²SCAN", "starting_structure": "a measured one from the Crystallography Open Database"}, "values": {"electronic_permittivity": 4.62, "refractive_index": 2.149, "birefringence": 0.035}, "notes_on_the_results": {"notes": ["The vibrations and the static permittivity weren't repeated. The electrons did not reach self-consistency in VASP.", "VASP calculated the response to a field from finite fields in r²SCAN, for the crystal as our DFT code relaxed it.", "Electronic permittivity ε∞, with the ions held: 4.58 along a, 4.56 along b and 4.71 along c, with a mean of 4.62. Well below the gap and above the vibrations, the mean gives a refractive index of 2.149, and the birefringence is 0.035.", "Born charges in e, as means over directions: La +4.29, Ga +3.33, O1 −2.54 (principal values −2.72, −2.68 and −2.24), O2 −2.54."]}, "run_times": {"this_calculation": ["VASP, r²SCAN finite-field permittivity and Born charges with their ground state (20 atoms, 48 k-points): 89 min on 16 vCPUs (AMD EPYC).", "VASP, r²SCAN forces in one displaced cell for Γ phonons (20 atoms, 36 k-points): 11 min on 16 vCPUs (AMD EPYC).", "VASP, r²SCAN forces in one displaced cell for Γ phonons, with its SCF unconverged (20 atoms, 36 k-points): 84 min on 16 vCPUs (AMD EPYC).", "Together these used 49 vCPU-hours."]}}